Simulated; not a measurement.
{"formula": "Sr4Pd2Ag", "space_group": "Cm", "property": "relaxed structure and formation energy", "method": {"name": "r²SCAN", "program": "dft", "known_error": "On alloys and other crystals with few anions or none in our tests, it missed measured formation enthalpies by 0.05 eV per atom and volumes by 1.5% on average. Its competing phases and elements may have used any of our builds. Put on one zero, their energies agreed within 0.13 meV per atom in nine of ten, but about one magnetic run in fifty ended in another state."}, "notes": ["A learned potential took the relaxation's first steps, and DFT finished it. No distortion of lower symmetry was looked for, except any that an order of spins or orbitals brings, so the crystal may be unstable against one.", "The hull is built from a list of measured and predicted phases of these elements, in the same method. Most of those were relaxed by a learned potential and then loosely by DFT, which in a few left the potential's cell as it was.", "In our tests the cohesive energies of 22 transition metals missed by 0.4 eV per atom on average, and a compound carries its elements' errors in proportion.", "The states at the Fermi level are averaged over about 0.1 eV.", "A label such as Sr1 counts that element's sites, in the structure's order.", "The formation energy is relative to fcc Sr (ferromagnetic in r²SCAN, unlike the real metal; the moments lower that metal by about 8 meV per Sr atom), fcc Pd (ferromagnetic in r²SCAN, unlike the real metal; the moments lower that metal by about 10 meV per Pd atom) and fcc Ag.", "Our list of phases has no other structure of this formula, so none was compared."], "values": {"formation_energy_eV_per_atom": -0.438, "energy_above_hull_meV_per_atom": 29, "cohesive_energy_eV_per_atom": 3.05, "band_gap_eV": 0.0, "states_at_fermi_level_per_eV_per_atom": 0.38, "unenhanced_sommerfeld_coefficient_mJ_per_K2_per_mol_of_atoms": 0.91, "density_g_per_cm3": 4.88, "volume_Å3_per_atom": 32.6, "magnetic_order": "none", "dimensions_of_bonding": 3, "is_polar": true, "nearest_neighbours_Å": {"Pd–Ag": 2.89, "Pd–Pd": 2.92, "Sr–Pd": 3.06, "Sr–Ag": 3.21}, "neighbours": {"Sr1 and Sr2": "3 Pd at 3.18 to 3.29 Å, 2 Ag at 3.21 to 3.41 Å and 7 Sr at 3.93 to 4.15 Å", "Sr3": "4 Pd (1 at 3.14, 2 at 3.20 and 1 at 3.23 Å) and 1 Ag at 3.43 Å", "Sr4": "4 Pd (1 at 3.17, 2 at 3.18 and 1 at 3.40 Å), 1 Ag at 3.41 Å and 5 Sr (2 at 3.77, 1 at 4.10 and 2 at 4.11 Å)", "Sr5": "4 Pd at 3.13 to 3.33 Å, 2 Ag at 3.30 and 3.31 Å and 8 Sr at 3.86 to 4.19 Å", "Sr6": "3 Pd (1 at 3.06, 1 at 3.12 and 1 at 3.15 Å), 2 Ag at 3.24 and 3.30 Å and 8 Sr at 3.77 to 4.36 Å", "Pd1": "7 Sr at 3.06 to 3.40 Å", "Pd2": "2 Pd at 2.92 Å and 7 Sr at 3.12 to 3.29 Å", "Pd3": "1 Ag at 2.89 Å, 1 Pd at 2.92 Å and 7 Sr at 3.15 to 3.33 Å", "Ag1": "7 Sr at 3.24 to 3.43 Å", "Ag2": "2 Pd at 2.89 Å (107° apart) and 7 Sr at 3.21 to 3.41 Å"}, "lowest_mixture_of_other_formulas": [{"formula": "Sr3Pd2", "space_group": "R-3", "share_of_atoms": 0.714, "formation_energy_eV_per_atom": -0.538, "structure_is_by_analogy": true}, {"formula": "SrAg", "space_group": "Pnma", "share_of_atoms": 0.286, "formation_energy_eV_per_atom": -0.289, "structure_is_from": "the Materials Project"}], "energy_above_that_mixture_meV_per_atom": 29}, "structure": {"cell": {"a": 12.378, "b": 9.363, "c": 8.331, "beta": 109.02}, "sites": [["Sr", "2a", 0, 0, 0], ["Sr", "2a", 0.0075, 0, 0.517], ["Sr", "2a", 0.489, 0, 0.9981], ["Sr", "2a", 0.499, 0, 0.5111], ["Sr", "4b", 0.2205, 0.2398, 0.8658], ["Sr", "4b", 0.2383, 0.2366, 0.3721], ["Pd", "2a", 0.2761, 0, 0.1419], ["Pd", "2a", 0.2888, 0, 0.6499], ["Pd", "4b", 0.4363, 0.2513, 0.7228], ["Ag", "2a", 0.7819, 0, 0.1481], ["Ag", "2a", 0.7903, 0, 0.6492]], "relaxed_in": "r²SCAN", "before_relaxation": {"source": "a calculated one from the Alexandria database", "space_group": "Cm", "cell": {"a": 12.435, "b": 9.394, "c": 8.417, "beta": 109.45}, "sites": [["Sr", "2a", 0, 0, 0], ["Sr", "2a", 0.005, 0, 0.5174], ["Sr", "2a", 0.4893, 0, 0.9982], ["Sr", "2a", 0.4962, 0, 0.5108], ["Sr", "4b", 0.2194, 0.2394, 0.8669], ["Sr", "4b", 0.2332, 0.2365, 0.3719], ["Pd", "2a", 0.2775, 0, 0.1451], ["Pd", "2a", 0.2848, 0, 0.6489], ["Pd", "4b", 0.4362, 0.2508, 0.7242], ["Ag", "2a", 0.7822, 0, 0.1495], ["Ag", "2a", 0.7858, 0, 0.6482]]}}, "notes_on_the_results": {"notes": ["No lower state came from starting with parallel spins."]}, "run_times": {"relaxation_and_ground_state": ["The learned potential PET-MAD, first guess at the structure, which DFT may not use (14 atoms): 10 s on 4 vCPUs (AMD EPYC).", "r²SCAN single point, 2 runs (14 atoms): 38 s (72 k-points, light settings) and 40 s (24 k-points, spin-polarised) on 4 vCPUs (AMD EPYC).", "r²SCAN single point, 3 runs (14 atoms): from 22 s (72 k-points, spin-polarised, light settings) to 28 s (192 k-points) on 16 vCPUs (AMD EPYC), summing to 76 s.", "r²SCAN relaxation (14 atoms, 105 k-points, 5 steps): 33 s on 16 vCPUs (AMD EPYC).", "r²SCAN single point with band energies (14 atoms, 100 k-points, bands at 166 k-points): 47 s on 16 vCPUs (AMD EPYC).", "Together these used 47 vCPU-minutes."]}}